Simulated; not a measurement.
{"film": "amorphous HfO₂", "guest": "Ag", "method": "Plane-wave PAW DFT in our DFT code, at Γ, in fixed periodic cells with one added atom of the guest. Many starts were proposed by a learned potential, and r²SCAN found every structure here, with a cutoff of 330 eV, coarse grids and a held total spin. Energies are single points at those structures, with a free spin and the program's search for lower electronic states, in r²SCAN, r²SCAN+rVV10 and PBEsol at 570 eV, and in HSE06 and DD-PBE0 at 510 eV. (The cutoffs are smooth, and the program's warnings quote their upper ends, 10% higher.) Another method may prefer another site, spin or path than r²SCAN's. DD-PBE0 is PBE0 with 1/ε∞ of exact exchange, here 0.23. A full shell with a wide gap was tested for a magnetic state only in r²SCAN. There is no spin–orbit coupling, and no thermal or zero-point term. A cell's highest filled and lowest empty Kohn–Sham levels are given where they lie at the guest, shifted for its images, which can put them outside the gap.", "cells": "The film is modelled by 6 periodic cells, with no surface, which were chosen from 12 for a low energy and a wide gap. First the learned potential PET-MAD-S 1.6 quenched them from the melt at a median rate of about 70 K/ps, with springs to keep hot anions from pairing. r²SCAN, in an earlier build of our DFT code, then aged each by keeping whichever of over 100 local disturbances lowered it, and r²SCAN+rVV10 relaxed it to zero stress. This record uses 4 of them.", "check_against_measurements": "We found no measured energy of solution or charge level to check these against. Ten ions' bonds in silica, two silicate glasses and As₂Se₃ were a mean of 3.7% from those in X-ray absorption, and mostly too long, which missed our mark of 3%. The measured ions have compensating charges nearby, which these lack, and six are in a glass of another composition.", "known_errors": "Cells scatter by a median 0.14 eV, and in 10 trials another seed's first search moved the stablest energy by a mean of 0.15 eV (each about 6% of a typical one), and at worst by 0.65 eV. In cells four times as large, 9 energies at charge +1 moved by a mean of 0.02 eV (about 1%), 16 at +2 by 0.10 eV (2%), and 10 at higher charges by 0.25 eV (5%), and at worst by 0.53 eV. About a tenth of charged sites have a potential that is centred away from the guest, and can be further off. VASP's r²SCAN, at the same structures, differed from 21 energies of solution by a mean of 0.04 eV (1.5%). A search twice as hard found a site over 0.1 eV lower for 16 of 81 charges, and ended that much higher for 3. Real films have rarer and deeper sites, and other defects, than a few small cells do, and their density may differ.", "film_alone": {"atoms_in_a_cell": {"Hf": 36, "O": 72}, "density_g_per_cm3": 9.71, "r²SCAN_permittivity_at_Γ_as_a_median_of_three_cells": {"static": 19.0, "optical": 4.43}, "gap_at_Γ_eV": {"r²SCAN": 4.46, "r²SCAN+rVV10": 4.43, "PBEsol": 3.91, "HSE06": 5.57, "DD-PBE0": 6.14}}, "definitions": "An energy of solution is that of moving one atom from its own crystal (fcc Ag, relaxed in each semilocal method on a dense mesh), or from the vacuum, to the lowest site found in a cell. Any electrons go to or from the middle of that method's gap. A real contact sets another Fermi level, and each eV higher adds the charge × 1 eV, so a negative energy needn't mean that the metal dissolves. A charge is the whole cell's, and needn't be the guest's oxidation state. Its images are corrected by Kumagai and Oba's scheme. Charges from −1 to +2 were tried. A learned potential relaxed over 100 starts in a cell, in its voids and its bonds, and at each charge r²SCAN relaxed the lowest few and some others. In cell 1 r²SCAN also started from low sites found there for Au, V and Rh. In cell 2 r²SCAN also started from low sites found there for Nb, Sn and V. In cell 3 r²SCAN also started from low sites found there for Bi. In cell 4 r²SCAN also started from low sites found there for In and Bi. The guest replaces no atom, so a slow reaction with the film could end lower. A charge has values only if r²SCAN leaves no loose electron, hole or spin in the film in at least half of the cells, though the film's own bonds may take up or give a pair of electrons. A level under 0 or over the gap lies in a band. Two of the film's atoms count as bonded up to 0.33 Å over their covalent radii's sum, unless both are Si, Ge, B or P and they share two or more N, O or C neighbours. A bond is listed as broken or made only if their distance also changes by over 0.5 Å, and a metal's contacts with metals, Si or Ge aren't listed.", "stablest_charge_at_mid-gap": {"r²SCAN": "+1", "r²SCAN+rVV10": "+1", "PBEsol": "+1", "HSE06": "+1", "DD-PBE0": "+1"}, "its_mean_energy_of_solution_eV": {"from_its_crystal": {"r²SCAN": 1.06, "r²SCAN+rVV10": 0.84, "PBEsol": 1.1}, "from_the_free_atom": {"r²SCAN": -1.81, "r²SCAN+rVV10": -2.33, "PBEsol": -1.99, "HSE06": -1.35, "DD-PBE0": -1.36}}, "references'_moments_μB": {"the_free_atom": 1.0}, "mean_charge_levels_over_the_valence_edge_eV": {"r²SCAN": {"+2/+1": 0.35, "+1/−1": 3.23}, "r²SCAN+rVV10": {"+2/+1": 0.35, "+1/−1": 3.21}, "PBEsol": {"+2/+1": 0.22, "+1/−1": 2.79}, "HSE06": {"+2/+1": 0.88, "+1/−1": 4.05}, "DD-PBE0": {"+2/+1": 1.17, "+1/−1": 4.32}}, "methods_agree_on": {"the_stablest_charge": true, "the_sign_from_its_crystal": true, "the_sign_from_the_free_atom": true}, "by_charge": {"−1": {"mean_from_its_crystal_eV": {"r²SCAN": 3.07, "r²SCAN+rVV10": 2.83, "PBEsol": 2.77}, "mean_from_the_free_atom_eV": {"r²SCAN": 0.2, "r²SCAN+rVV10": -0.34, "PBEsol": -0.32, "HSE06": 1.18, "DD-PBE0": 1.13}, "r²SCAN_lowest_sites": {"cell 1": {"from_its_crystal_eV": 3.99, "charge_correction_in_that_eV": 0.1, "film's_bonds_changed": {"broken": {"Hf–O": 6}, "made": {"Hf–O": 7}}, "neighbours_Å": "O 2.48, O 2.66, Hf 2.75, Hf 3.16", "guest's_Bader_charge_e": -0.3, "cell's_moment_μB": 0, "highest_filled_level": {"over_the_film's_valence_edge_eV": 3.03, "share_on_the_guest": 0.36}, "atoms_within_3.6_Å_of_the_guest_xyz": "O 0.77 -0.55 -2.29; O -1.71 -1.64 1.20; O 1.96 -0.57 1.79; Hf 0.13 -1.36 2.39; O 0.08 2.31 -1.62; O 0.96 2.18 1.69; O 2.88 0.50 -0.31; Hf 2.36 -1.35 -1.18; O -1.72 -1.93 -1.75; O -2.98 1.03 0.01; Hf -1.93 2.23 -1.13; Hf -1.09 -3.01 -0.15; O -2.21 0.37 -2.46; O -1.16 3.18 0.57; O 0.78 -3.19 -1.22; Hf 1.35 1.30 -2.96; Hf 2.87 1.32 1.67; Hf 0.86 3.47 -0.05; O 0.49 -3.23 1.47"}, "cell 2": {"charge_correction_in_that_eV": 0.1, "film's_bonds_changed": {"broken": {"Hf–O": 25}, "made": {"Hf–O": 31}}, "guest's_Bader_charge_e": -0.36, "cell's_moment_μB": 0, "highest_filled_level": {"over_the_film's_valence_edge_eV": 2.46, "share_on_the_guest": 0.42}, "atoms_within_3.6_Å_of_the_guest_xyz": "O 0.01 -2.33 1.18; O -2.15 -0.13 -1.64; O 1.86 -0.04 -2.11; O 2.35 -1.60 -0.04; Hf -1.92 1.86 -1.08; Hf -0.76 2.04 1.91; O -2.57 1.23 1.15; O -0.30 -2.51 -1.78; O -0.97 0.28 2.97; Hf 1.82 -1.90 1.97; Hf 3.26 0.18 -0.52; O 2.72 2.00 0.18; O -0.92 3.25 0.36; O 2.98 -0.06 1.66; Hf 0.99 -1.63 -3.02"}, "cell 3": {"from_its_crystal_eV": 3.1, "charge_correction_in_that_eV": 0.11, "film's_bonds_changed": {"broken": {"Hf–O": 1}, "made": {"Hf–O": 1}}, "neighbours_Å": "O 2.28, O 2.35, Hf 2.76, Hf 2.78", "guest's_Bader_charge_e": -0.38, "cell's_moment_μB": 0, "highest_filled_level": {"over_the_film's_valence_edge_eV": 2.37, "share_on_the_guest": 0.37}, "atoms_within_3.6_Å_of_the_guest_xyz": "O -1.78 0.12 1.42; O -0.43 -2.31 -0.19; Hf 2.62 0.33 -0.81; Hf 0.43 2.74 -0.06; O -0.52 -1.00 -2.63; O -2.53 0.98 -1.14; Hf -2.26 -1.86 0.81; O 1.35 1.79 -2.06; O 0.18 2.24 2.14; Hf 0.74 -2.43 -1.84; O 2.23 -2.25 -0.35; O 2.35 2.14 0.35; O -0.46 -2.25 2.24; Hf -0.84 0.66 3.06; O 1.98 -0.70 -2.57; O 3.16 -0.04 1.17; O 1.05 0.05 3.23; Hf 2.26 1.41 2.29; Hf 0.40 0.69 -3.48"}, "cell 4": {"from_its_crystal_eV": 3.02, "charge_correction_in_that_eV": 0.12, "film's_bonds_changed": {"broken": {"Hf–O": 10}, "made": {"Hf–O": 16}}, "guest's_Bader_charge_e": -0.37, "cell's_moment_μB": 0, "highest_filled_level": {"over_the_film's_valence_edge_eV": 2.36, "share_on_the_guest": 0.41}, "atoms_within_3.6_Å_of_the_guest_xyz": "O 0.24 0.60 2.40; O -2.08 1.15 0.99; Hf 0.41 -1.30 -2.39; Hf 1.15 -1.50 2.19; O 2.44 1.51 -0.52; O 2.58 -0.08 1.74; O -1.02 -2.54 -1.59; O -0.98 0.03 -3.07; O 2.55 -0.61 -1.94; Hf -1.65 0.14 2.84; Hf -1.68 2.91 0.12; O -2.63 -1.31 1.66; O 2.32 -2.38 0.81; Hf -2.38 -2.50 -0.03; O 0.18 3.41 0.66; Hf 3.47 -0.77 0.06; O -1.44 2.67 -1.90"}}}, "0": {"mean_from_its_crystal_eV": {"r²SCAN": 2.23, "r²SCAN+rVV10": 2.0, "PBEsol": 2.19}, "mean_from_the_free_atom_eV": {"r²SCAN": -0.64, "r²SCAN+rVV10": -1.17, "PBEsol": -0.89, "HSE06": 0.06, "DD-PBE0": 0.04}, "r²SCAN_lowest_sites": {"cell 1": {"film's_bonds_changed": {"broken": {"Hf–O": 6}, "made": {"Hf–O": 6}}, "neighbours_Å": "O 2.47, O 2.57, O 2.63, O 2.67, Hf 2.86, Hf 3.03", "guest's_Bader_charge_e": 0.13, "cell's_moment_μB": 1.0, "guest's_Hirshfeld_moment_μB": 0.35, "highest_filled_level": {"over_the_film's_valence_edge_eV": 3.03, "share_on_the_guest": 0.38}, "lowest_empty_level": {"over_the_film's_valence_edge_eV": 3.68, "share_on_the_guest": 0.34}, "atoms_within_3.6_Å_of_the_guest_xyz": "O 0.76 -0.77 -2.22; O 1.85 -0.85 1.57; O -1.58 -1.85 1.01; O 0.96 1.92 1.58; O 0.11 2.11 -1.74; Hf 0.12 -1.62 2.35; O 2.86 0.26 -0.43; Hf -1.90 2.00 -1.24; O -2.97 0.80 -0.11; O -1.14 2.95 0.46; Hf 2.45 -1.60 -1.30; O -1.67 -2.19 -1.81; Hf 0.87 3.25 -0.16; O -2.18 0.11 -2.57; Hf 2.87 1.08 1.56; Hf 1.39 1.05 -3.02; Hf -1.11 -3.38 -0.25"}, "cell 2": {"from_its_crystal_eV": 1.53, "film's_bonds_changed": {"broken": {"Hf–O": 25}, "made": {"Hf–O": 31}}, "neighbours_Å": "O 2.35, O 2.36, Hf 3.18", "guest's_Bader_charge_e": 0.14, "cell's_moment_μB": 1.0, "guest's_Hirshfeld_moment_μB": 0.34, "highest_filled_level": {"over_the_film's_valence_edge_eV": 2.09, "share_on_the_guest": 0.39}, "lowest_empty_level": {"over_the_film's_valence_edge_eV": 3.14, "share_on_the_guest": 0.36}, "atoms_within_3.6_Å_of_the_guest_xyz": "O -1.85 0.18 -1.45; O 0.28 -1.99 1.23; O -0.05 -2.20 -1.73; O 2.61 -1.31 0.00; O 2.09 0.27 -2.04; Hf -1.69 2.19 -1.05; O -2.28 1.52 1.16; O -0.68 0.56 2.95; Hf -0.54 2.40 2.01; Hf 2.11 -1.63 2.02; Hf 1.24 -1.32 -2.98; O -3.25 -1.01 1.07; O -0.61 3.50 0.37; Hf 3.53 0.47 -0.47"}, "cell 3": {"from_its_crystal_eV": 2.05, "film's_bonds_changed": "none", "neighbours_Å": "O 2.44, O 2.47, O 2.54, Hf 3.09", "guest's_Bader_charge_e": 0.25, "cell's_moment_μB": 1.0, "guest's_Hirshfeld_moment_μB": 0.29, "highest_filled_level": {"over_the_film's_valence_edge_eV": 2.98, "share_on_the_guest": 0.33}, "lowest_empty_level": {"over_the_film's_valence_edge_eV": 3.85, "share_on_the_guest": 0.31}}, "cell 4": {"from_its_crystal_eV": 2.46, "film's_bonds_changed": {"broken": {"Hf–O": 11}, "made": {"Hf–O": 11}}, "neighbours_Å": "O 2.28, O 2.64, Hf 3.06, Hf 3.11", "guest's_Bader_charge_e": 0.15, "cell's_moment_μB": 1.0, "guest's_Hirshfeld_moment_μB": 0.38, "highest_filled_level": {"over_the_film's_valence_edge_eV": 2.87, "share_on_the_guest": 0.42}, "lowest_empty_level": {"over_the_film's_valence_edge_eV": 3.73, "share_on_the_guest": 0.37}, "atoms_within_3.6_Å_of_the_guest_xyz": "O 1.24 -0.90 -1.68; O -0.99 -1.53 1.92; O 0.48 2.65 0.60; O -1.06 -2.49 -0.67; Hf -2.76 -0.83 1.05; O 3.00 -0.69 0.33; Hf 1.00 2.56 -1.45; O 1.08 -2.92 0.71; O 0.98 0.78 3.03; Hf 0.06 -2.33 -2.33; O -3.30 0.85 0.03; Hf 3.04 -0.10 -1.84; O -2.21 0.42 2.75; O 2.88 1.85 -0.94"}}}, "+1": {"mean_from_its_crystal_eV": {"r²SCAN": 1.06, "r²SCAN+rVV10": 0.84, "PBEsol": 1.1}, "mean_from_the_free_atom_eV": {"r²SCAN": -1.81, "r²SCAN+rVV10": -2.33, "PBEsol": -1.99, "HSE06": -1.35, "DD-PBE0": -1.36}, "r²SCAN_lowest_sites": {"cell 1": {"from_its_crystal_eV": 1.66, "charge_correction_in_that_eV": 0.08, "film's_bonds_changed": {"broken": {"Hf–O": 6}, "made": {"Hf–O": 7}}, "neighbours_Å": "O 2.42, O 2.45, O 2.50, O 2.50, O 2.67, O 2.70, Hf 3.00", "guest's_Bader_charge_e": 0.61, "cell's_moment_μB": 0, "lowest_empty_level": {"over_the_film's_valence_edge_eV": 3.92, "share_on_the_guest": 0.27}, "atoms_within_3.6_Å_of_the_guest_xyz": "O -1.31 -1.81 0.93; O 0.86 -0.80 -2.14; O 1.84 -0.91 1.42; O 0.99 1.77 1.46; O 0.23 2.01 -1.74; O -2.61 0.68 -0.13; Hf 0.26 -1.72 2.38; Hf -1.79 2.01 -1.32; O 2.98 0.25 -0.47; O -1.03 2.96 0.39; O -1.53 -2.22 -1.82; O -2.05 0.07 -2.64; Hf 2.61 -1.64 -1.30; Hf 1.00 3.22 -0.21; Hf 2.97 1.03 1.52; O -2.01 1.30 2.60; Hf 1.54 0.98 -3.02; Hf -0.97 -3.44 -0.28"}, "cell 2": {"from_its_crystal_eV": 0.99, "charge_correction_in_that_eV": 0.09, "film's_bonds_changed": {"broken": {"Hf–O": 24}, "made": {"Hf–O": 30}}, "neighbours_Å": "O 2.08, O 2.09, O 2.50", "guest's_Bader_charge_e": 0.6, "cell's_moment_μB": 0, "highest_filled_level": {"over_the_film's_valence_edge_eV": 0.16, "share_on_the_guest": 0.5}}, "cell 3": {"from_its_crystal_eV": 0.8, "charge_correction_in_that_eV": 0.07, "film's_bonds_changed": "none", "neighbours_Å": "O 2.10, O 2.10", "guest's_Bader_charge_e": 0.63, "cell's_moment_μB": 0, "highest_filled_level": {"over_the_film's_valence_edge_eV": 0.24, "share_on_the_guest": 0.52}, "atoms_within_3.6_Å_of_the_guest_xyz": "O -0.01 1.32 -1.63; O 0.19 -1.67 1.26; O -2.57 -0.13 -1.05; O 2.08 -1.86 -0.65; O 1.94 2.20 0.19; O -2.34 -0.65 2.03; O -0.06 -0.95 -3.05; Hf 0.34 3.10 -0.88; Hf -1.80 -1.64 -2.21; O -0.22 -2.99 -1.46; Hf 2.28 -2.18 1.43; O -2.41 -2.55 -0.34; O 0.61 1.36 3.22; Hf -0.74 -3.44 0.57; O -0.10 3.40 1.14"}, "cell 4": {"from_its_crystal_eV": 0.81, "charge_correction_in_that_eV": -0.04, "film's_bonds_changed": {"broken": {"Hf–O": 16}, "made": {"Hf–O": 19}}, "neighbours_Å": "O 2.30, O 2.32, O 2.34, O 2.38", "guest's_Bader_charge_e": 0.68, "cell's_moment_μB": 0, "highest_filled_level": {"over_the_film's_valence_edge_eV": 0.72, "share_on_the_guest": 0.58}}}}, "+2": {"mean_from_its_crystal_eV": {"r²SCAN+rVV10": 2.71, "PBEsol": 2.83}, "mean_from_the_free_atom_eV": {"r²SCAN+rVV10": -0.47, "PBEsol": -0.25, "HSE06": 0.55, "DD-PBE0": 0.55}, "r²SCAN_lowest_sites": {"cell 1": {"from_its_crystal_eV": 3.59, "charge_correction_in_that_eV": 0.24, "film's_bonds_changed": {"broken": {"Hf–O": 1}, "made": {"Hf–O": 1}}, "neighbours_Å": "O 2.20, O 2.40, O 2.41, O 2.48, O 2.62, O 2.64, Hf 2.83", "guest's_Bader_charge_e": 0.61, "cell's_moment_μB": 1.0, "highest_filled_level": {"over_the_film's_valence_edge_eV": 0.02, "share_on_the_guest": 0.39}, "atoms_within_3.6_Å_of_the_guest_xyz": "O 1.22 -1.79 -0.37; O 1.60 1.50 0.96; O -2.26 0.43 -0.70; O -1.00 -2.21 0.51; O -0.49 2.57 -0.14; O -1.48 0.91 1.99; Hf -1.28 1.70 -1.87; Hf 0.83 -2.10 1.73; O 0.72 1.65 -2.30; Hf 0.08 2.19 2.16; O 2.63 -1.12 1.24; O 0.34 -0.54 3.14; Hf 1.55 2.85 -0.78; O 1.41 -1.20 -2.91; O -1.58 -0.24 -3.16; Hf -2.73 -1.51 -1.71; Hf -3.41 0.14 1.12"}, "cell 2": {"charge_correction_in_that_eV": 0.3, "film's_bonds_changed": {"broken": {"Hf–O": 24}, "made": {"Hf–O": 31}}, "neighbours_Å": "O 2.01, O 2.04, O 2.24, O 2.53, O 2.62", "guest's_Bader_charge_e": 0.96, "cell's_moment_μB": 1.0, "guest's_Hirshfeld_moment_μB": 0.44, "lowest_empty_level": {"over_the_film's_valence_edge_eV": 0.26, "share_on_the_guest": 0.44}}, "cell 3": {"charge_correction_in_that_eV": 0.3, "film's_bonds_changed": "none", "neighbours_Å": "O 2.02, O 2.06, O 2.33, O 2.70", "guest's_Bader_charge_e": 0.95, "cell's_moment_μB": 1.0, "guest's_Hirshfeld_moment_μB": 0.41, "lowest_empty_level": {"over_the_film's_valence_edge_eV": 0.26, "share_on_the_guest": 0.42}}, "cell 4": {"charge_correction_in_that_eV": 0.16, "film's_bonds_changed": {"broken": {"Hf–O": 16}, "made": {"Hf–O": 20}}, "neighbours_Å": "O 2.10, O 2.13, O 2.19, O 2.46", "guest's_Bader_charge_e": 1.0, "cell's_moment_μB": 1.0, "guest's_Hirshfeld_moment_μB": 0.44, "highest_filled_level": {"over_the_film's_valence_edge_eV": -0.24, "share_on_the_guest": 0.29}, "lowest_empty_level": {"over_the_film's_valence_edge_eV": 0.68, "share_on_the_guest": 0.44}, "atoms_within_3.6_Å_of_the_guest_xyz": "O -0.25 -2.03 -0.49; O -0.47 0.71 -1.95; O -0.81 1.88 0.79; O 2.45 -0.11 -0.22; O -0.25 -1.88 2.27; Hf -1.58 -2.71 0.93; Hf -1.84 2.13 -1.69; O 2.00 2.39 1.06; O 0.32 -1.46 -3.12"}}}}, "doubts": ["Some of these results are doubtful; see the notes after them."], "notes_on_the_results": {"doubts": ["At charge −1 in cell 2, the charge may only just stay at the guest, as it didn't in the search's first look, which can have been at another site.", "At charge −1 in cell 2, the film ends 0.90 eV lower in r²SCAN once the guest is taken out again, and that gain isn't counted.", "At charge −1 in cell 3, the film ends 0.08 eV lower in r²SCAN once the guest is taken out again, and that gain isn't counted.", "At charge 0 in cell 2, the charge may only just stay at the guest, as it didn't in the search's first look, which can have been at another site.", "At charge 0 in cell 2, the film ends 0.90 eV lower in r²SCAN once the guest is taken out again, and that gain isn't counted.", "At charge +1 in cell 2, the film ends 0.90 eV lower in r²SCAN once the guest is taken out again, and that gain isn't counted.", "At charge +2 in cell 1, in r²SCAN, r²SCAN+rVV10, PBEsol and HSE06, a hole lies in the film, or in a new bond between its anions.", "At charge +2 in cell 1, in DD-PBE0, much of the spin lies in the film, away from the guest.", "At charge +2 in cell 2, the film ends 0.90 eV lower in r²SCAN once the guest is taken out again, and that gain isn't counted."]}, "run_times": ["the guest's starting places, by geometry alone, 4 runs: 18 to 21 s each on 4 vCPUs (Intel Xeon).", "relaxations with a learned potential, and not DFT, 32 runs (109 atoms): 4 to 41 s each on one shared H100.", "relaxations at each charge, in r²SCAN at the searches' cutoff, in our DFT code, 4 runs (109 atoms): 54 to 103 s each on one H100.", "relaxations at each charge, in r²SCAN at the searches' cutoff, in our DFT code, 18 runs (109 atoms): 239 to 1,429 s each on 4 vCPUs (AMD EPYC 9755).", "relaxations of the film with the guest taken out, in r²SCAN at the searches' cutoff, in our DFT code, 17 runs (108 atoms): 129 to 1,134 s each on 4 vCPUs (AMD EPYC 9755).", "single points in r²SCAN, with the search for lower states, in our DFT code, 17 runs (108 atoms): 107 to 569 s each on 8 vCPUs (AMD EPYC 9755).", "single points in r²SCAN, then r²SCAN+rVV10, then PBEsol, with the search for lower states, in our DFT code, 20 runs (108 to 109 atoms): 116 to 618 s each on 8 vCPUs (AMD EPYC, AMD EPYC 9755).", "single points in HSE06, then DD-PBE0, with the search for lower states, in our DFT code, 4 runs (108 atoms): 16 to 25 s each on one H200.", "single points in HSE06, then DD-PBE0, with the search for lower states, in our DFT code, 16 runs (109 atoms): 18 to 44 s each on one H100.", "the free atom in r²SCAN, in our DFT code (1 atoms): 19 s on 8 vCPUs (AMD EPYC).", "the free atom in r²SCAN+rVV10, in our DFT code (1 atoms): 20 s on 8 vCPUs (AMD EPYC).", "the free atom in PBEsol, in our DFT code (1 atoms): 10 s on 8 vCPUs (AMD EPYC).", "the free atom in HSE06, in our DFT code (1 atoms): 25 s on 8 vCPUs (AMD EPYC).", "the free atom in DD-PBE0, in our DFT code (1 atoms): 23 s on 8 vCPUs (AMD EPYC).", "the guest's own crystal, relaxed in r²SCAN, in our DFT code (1 atoms): 9 s on 8 vCPUs (AMD EPYC).", "the guest's own crystal, relaxed in r²SCAN+rVV10, in our DFT code (1 atoms): 10 s on 8 vCPUs (AMD EPYC).", "the guest's own crystal, relaxed in PBEsol, in our DFT code (1 atoms): 7 s on 8 vCPUs (AMD EPYC)."]}